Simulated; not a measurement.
{"formula": "GaAlSb2", "space_group": "P-4m2", "property": "band gap", "method": {"name": "HSE06, without phonons or spin–orbit coupling, but for the values that name the coupling", "program": "dft", "known_error": "In our tests on 150 semiconductors to which it gave 1 to 4 eV, HSE06 missed the measured gap by 0.3 eV on average, and was up to about 1 eV too narrow in ionic ones."}, "notes": ["The change that spin–orbit coupling makes to the gap is from HSE06 made self-consistent with it.", "In our tests on 16 gaps under 4 eV, HSE06 with the coupling was 0.2 eV narrower than measured on average, and it can be 1 eV narrower in an ionic crystal."], "values": {"band_gap_eV": 1.1, "gap_type": "indirect", "valence_top_at": "Γ", "conduction_bottom_at": "R", "least_direct_gap_eV": 1.26, "least_direct_gap_at": "Γ", "band_gap_with_spin_orbit_eV": 0.87, "least_direct_gap_with_spin_orbit_eV": 1.03}, "structure": {"cell": {"a": 4.338, "c": 6.129}, "sites": [["Ga", "1a", 0, 0, 0], ["Al", "1c", 0.5, 0.5, 0.5], ["Sb", "2g", 0, 0.5, 0.2487]], "relaxed_in": "r²SCAN+rVV10", "starting_structure": "a calculated one from the Open Quantum Materials Database"}, "ground_state": {"method": "r²SCAN+rVV10", "program": "dft", "energy_above_hull_meV_per_atom": 4, "band_gap_eV": 0.74, "band_gap_with_spin_orbit_eV": 0.53, "magnetic_order": "none"}, "run_times": {"this_property": ["HSE06 single point with band energies (4 atoms, 108 k-points, bands at 2 k-points): 13 s on 16 vCPUs (AMD EPYC).", "HSE06 single point (4 atoms, 32 k-points): 6 s on 16 vCPUs (AMD EPYC).", "HSE06+SOC single point (4 atoms, 32 k-points): 15 s on 16 vCPUs (AMD EPYC).", "Together these used 9.1 vCPU-minutes."]}}